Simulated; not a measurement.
{"what": "Modifying a surface, as before an etch: O replaced by S, on bare rutile GeO₂(110)", "coverage": "2 exchanges in the cell, which is 1.9 per nm², or 1/3 for each (1×1) cell of the unreconstructed face", "series": "The coverage changes, through 1, 2, 3, 4, 6 and 9 in the cell.", "method": "Plane-wave PAW DFT in our DFT code, with a smooth cutoff centred on 570 eV, a Γ-centred 2×2 mesh, a dipole correction, and Gaussian smearing of 0.02 eV, extrapolated to zero. Slabs and gases were relaxed in r²SCAN+rVV10. RPBE, rev-vdW-DF2 and HSE06 are single points on the r²SCAN+rVV10 structures and lattice, and of those only rev-vdW-DF2 has dispersion. The cell keeps the untreated lattice, so a modified layer can be strained. Energies have no zero-point, thermal or spin–orbit terms, and none is a barrier. Each slab's energy had a search for lower electronic states, spin-polarised ones included (a lighter one in HSE06). Each gas is the lowest of a few shapes, in each functional's own lowest spin, which needn't be the measured ground state.", "starting_surface": "Ge₄₈O₉₆, over 107.1 Å². The slab was cut from the bulk crystal, with 4 trilayers, of which the lowest 2 are held. Its back is bare and relaxed. Binding on this face changes with the number of layers. On the bare slab, split water is bound about 0.1 eV (7%) more weakly than with five or six.", "search": "Basin hopping with short anneals, on the learned potentials PET-MAD-XS and PET-MAD-S (1.6), which have no spin, tried 6,383 structures, with the added atoms on the surface, in its bonds and beneath it. The lowest structures at a lower coverage (repeated at other sites) were also tried here, first on a learned potential. The surface's own atoms could move, but none was added or lost beyond the exchange, which fixes only the net composition. A structure didn't count if a molecule had come off, if two like added atoms had bonded, if one lay among the held atoms, or if it stood over 6 Å above the starting top. DFT calculated 6 of them and relaxed 5, with PET-MAD-S choosing the optimiser's steps. The lowest in this cell needn't be the real surface's form, nor one that it can reach.", "known_errors": "This surface's values haven't been checked against measurements. On elemental metals, r²SCAN+rVV10 overbound 14 measured adatoms by a mean 12% of their bonds (0.41 eV), and RPBE erred by 5%. Against nine measured enthalpies of reactions among main-group gases, the bare electronic energies were off by a mean 2% (0.16 eV) in r²SCAN+rVV10, 8% in RPBE, 5% in rev-vdW-DF2 and 2% in HSE06. Against four of tungsten's fluorides, which also lack spin–orbit coupling, r²SCAN+rVV10 overbound by a mean 7% (0.9 eV). Removal energies haven't been checked against measurements, and aren't etch rates. They can jump by several eV between coverages, with how well the hole heals. Of about 1,600 whose remaining atoms another calculation also reached, a fifth were over 10% lower with the rest in its lowest known form. RPBE's removal energies can be far below the others'. In one test each on Si, TiN and HfO₂, relaxing the slabs in RPBE at its own volume raised them by 1, 5 and 19% (up to 0.65 eV), which closed under a fifth of that difference. A second search, twice as hard and from another seed, ended over 0.05 eV a cell above or below the first in 3 of 78 plain overlayers, and in 33 of 76 rebuilt layers. Those 33 differed by a median 3% of the mean reaction energy (0.04 eV), and four by over 10%. On the same structures and one k-point, VASP differed from our DFT code by a mean 0.7% in both 173 reaction energies (0.01 eV) and 100 removal energies (0.03 eV).", "lowest_structure_in_r²SCAN+rVV10": "The added atoms lie on the surface, and break none of its back bonds.", "reaction_energies_eV (negative is downhill)": [{"reaction": "O(surface) + H₂S(g) → S(surface) + H₂O(g)", "mean_from_the_starting_surface": {"r²SCAN+rVV10": 0.05, "RPBE": 0.17, "rev-vdW-DF2": 0.01, "HSE06": 0.02}, "methods_on_its_sign": "too near zero to tell", "mean_from_1_to_2_in_the_cell": {"r²SCAN+rVV10": 0.1, "RPBE": 0.21, "rev-vdW-DF2": 0.06, "HSE06": 0.08}}, {"reaction": "O(surface) + 1/2 S₂(g) → S(surface) + 1/2 O₂(g)", "mean_from_the_starting_surface": {"r²SCAN+rVV10": 1.71, "RPBE": 1.76, "rev-vdW-DF2": 1.66, "HSE06": 1.7}, "methods_on_its_sign": "they agree"}], "the_modified_layer": {"about": "All in r²SCAN+rVV10, as means over each group. For the surface's own atoms, two numbers are the values before and after the modification. Bonds are judged by distance. A back bond joins two of the starting surface's atoms, other than H and terminal groups, and counts as broken once it's 25% longer or another atom has gone into it. ICOHP (more negative for a stronger covalent bond, and not a bond energy) and the bond order ICOBI come from our DFT code's own, still provisional projection, and compare only between bonds of the same elements. Bader's charges are left out where their basins are in doubt. Löwdin's depend on the projection, and show only trends.", "added_atoms": [{"atoms": "2 S, bonded to 2 Ge", "height_over_those_Å": 1.64, "Bader_charge_e": -0.78, "Löwdin_charge_e": -0.28, "S–Ge": {"length_Å": 2.209, "ICOHP_eV": -6.43, "ICOBI": 0.85}}], "lowest_and_highest_added_atom_over_the_starting_top_Å": [0.61, 0.61], "mean_distance_to_the_nearest_like_added_atom_Å": {"S": 6.22}, "the_surface's_atoms": [{"atoms": "4 Ge, bonded to 1 S of the added atoms", "rise_Å": 0.03, "Bader_charge_e": [2.55, 2.34], "change_of_Löwdin_charge_e": -0.21, "back_bonds_an_atom": {"before": 6.0, "kept": 5.0, "lost_in_the_exchange": 1.0}, "kept_back_bonds": {"to": "O", "length_Å": [1.935, 1.936], "ICOHP_eV": [-5.2, -5.1], "ICOBI": [0.487, 0.484]}}], "broken_back_bonds_in_the_cell": 0}, "levels_eV": {"about": "The edges are the highest filled and lowest empty levels on the mesh, from the vacuum over the top face. The whole slab's are often states of its untreated back, so the upper half's take only levels with a third or more of their weight above about the starting slab's middle, and can jump by 1 eV or more as a level crosses that share. They are a thin slab's, which may be surface states, and aren't the bulk's ionisation energy or electron affinity.", "edges": {"r²SCAN+rVV10": {"before": {"whole_slab": [-8.27, -5.98], "upper_half": [-8.28, -5.98]}, "after": {"whole_slab": [-7.12, -5.91], "upper_half": [-7.12, -5.91]}}, "HSE06": {"before": {"whole_slab": [-9.12, -5.65], "upper_half": [-9.13, -5.65]}, "after": {"whole_slab": [-7.64, -5.57], "upper_half": [-7.64, -5.57]}}}, "rise_of_the_vacuum_level_over_the_held_atoms'_potential": {"r²SCAN+rVV10": -0.03, "RPBE": -0.02, "rev-vdW-DF2": -0.08, "HSE06": -0.04}}, "other_structures": {"others_that_r²SCAN+rVV10_relaxed_to_within_0.01_to_0.2_eV_a_cell": 0}, "structure": {"about": "Relaxed in r²SCAN+rVV10, in Cartesian Å, and without its 102 deepest atoms.", "cell": [[10.619, 0.0, 0.0], [3.333, 10.083, 0.0], [0.0, 0.0, 31.0]], "added": ["S 2.32 1.68 14.53", "S 9.30 6.72 14.53"], "others": ["O 13.90 10.05 13.92", "O 4.70 3.39 13.92", "O 6.93 5.01 13.92", "O 11.67 8.44 13.92", "Ge 3.52 2.55 12.89", "Ge 10.50 7.59 12.89", "Ge 1.12 0.81 12.89", "Ge 8.10 5.85 12.89", "Ge 5.81 4.20 12.82", "Ge 12.79 9.24 12.82", "O 10.62 2.42 12.73", "O 2.35 4.11 12.73", "O 6.98 7.46 12.73", "O 9.32 9.16 12.73", "O 9.27 4.29 12.73", "O 5.63 9.33 12.73", "O 11.62 5.98 12.73", "O 4.64 0.94 12.73", "O 4.67 5.79 12.73", "O 8.31 0.74 12.73", "O 3.31 7.66 12.73", "O 6.96 2.62 12.73", "Ge 11.12 4.20 12.46", "Ge 7.48 9.24 12.46", "Ge 5.15 7.56 12.44", "Ge 6.47 0.84 12.44", "Ge 8.79 2.52 12.44", "Ge 2.83 5.88 12.44", "O 2.32 1.68 11.57", "O 9.30 6.72 11.57", "O 13.95 10.08 11.48", "O 4.65 3.36 11.48", "O 6.97 5.04 11.48", "O 11.63 8.40 11.48", "O 11.12 4.20 10.66", "O 7.48 9.24 10.66", "O 8.79 2.52 10.65", "O 2.83 5.88 10.65", "O 5.15 7.56 10.65", "O 6.47 0.84 10.65"]}, "run_times": ["r²SCAN+rVV10 relaxation of the starting surface in our DFT code, with other functionals' single points (144 atoms): 1,311 s on 16 vCPUs (Intel Xeon).", "r²SCAN+rVV10 relaxations of a gas in our DFT code, with other functionals' single points, 4 runs (2 to 3 atoms): 143 to 800 s each on 8 vCPUs (AMD EPYC).", "relaxations with the treatment undone, on the learned potential PET-MAD-S (1.6): 176 s on 16 vCPUs (Intel Xeon Platinum 8124M).", "HSE06 single points in our DFT code, from r²SCAN+rVV10's states, 2 runs (144 atoms): 43 to 51 s each on one H100.", "basin hopping on the learned potentials PET-MAD-XS and PET-MAD-S (1.6), 2 runs (144 atoms): 1,260 to 2,594 s each on 16 vCPUs (AMD EPYC, Intel Xeon).", "r²SCAN+rVV10 relaxations of a coverage's candidates in our DFT code, with other functionals' single points (144 atoms): 2,455 s on 16 vCPUs (AMD EPYC 9755).", "relaxations with a learned potential, and not DFT (144 atoms): 1 s on one shared H100."]}